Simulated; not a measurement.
{"formula": "PbCu2O2", "space_group": "C2/c", "property": "the gap, split-off energies, and Rashba and valley splittings of an insulator", "method": {"name": "a study of the band edges with spin–orbit coupling, starting from the crystal as relaxed in r²SCAN", "program": "dft", "settings": {"functional": "r2SCAN"}, "run_in": "r²SCAN with spin–orbit coupling", "as_run": ["The DFT code calculated the crystal again in r²SCAN with spin–orbit coupling, self-consistently and with no atom moved."], "in_general": "The DFT code finds the band edges self-consistently with spin–orbit coupling, on the ground state's structure. A Rashba or other linear coefficient is half the slope at which the spins' branches part, from where time reversal joins them. In r²SCAN, split-off energies lie typically 5% under the measurements in Carrier and Wei (arXiv:cond-mat/0403409). One giant Rashba splitting matches Sakano's photoemission (arXiv:1205.3005). The gaps are too narrow. The DFT code gives the levels and spins. Our own scripts take their differences and slopes, and take the crystal field out of a split-off energy by Hopfield's model."}, "notes": ["The DFT code calculated the crystal again in r²SCAN with spin–orbit coupling, self-consistently and with no atom moved.", "The crystal has an inversion, which with time reversal keeps every level twofold, so no band's spins are split."], "values": {"band_gap_with_spin–orbit_coupling_in_r²SCAN_in_eV": 0.75, "split-off_energy_of_the_valence_edge_in_r²SCAN_in_eV": null, "spin_splitting_at_the_valence_edge_in_r²SCAN_in_meV": 0, "linear_coefficient_of_the_valence_edge's_spin_splitting_in_r²SCAN_in_eV_Å": 0, "share_of_Rashba's_pattern_in_the_valence_edge's_spins_in_r²SCAN_in_%": 0, "share_of_the_valence_edge's_spins_on_one_axis_in_r²SCAN_in_%": null, "overall_share_of_the_valence_edge's_spins_on_one_axis_in_r²SCAN_in_%": null, "split-off_energy_of_the_conduction_edge_in_r²SCAN_in_eV": null, "spin_splitting_at_the_conduction_edge_in_r²SCAN_in_meV": 0, "linear_coefficient_of_the_conduction_edge's_spin_splitting_in_r²SCAN_in_eV_Å": 0, "share_of_Rashba's_pattern_in_the_conduction_edge's_spins_in_r²SCAN_in_%": 0, "share_of_the_conduction_edge's_spins_on_one_axis_in_r²SCAN_in_%": null, "overall_share_of_the_conduction_edge's_spins_on_one_axis_in_r²SCAN_in_%": null, "valley_splitting_of_the_valence_edge_in_r²SCAN_in_meV": 0}, "structure": {"cell": {"a": 8.125, "b": 8.349, "c": 6.013, "beta": 132.51}, "sites": [["Pb", "4e", 0, 0.3769, 0.25], ["Cu", "4a", 0, 0, 0], ["Cu", "4c", 0.25, 0.25, 0], ["O", "8f", 0.1709, 0.1803, 0.2074]], "relaxed_in": "r²SCAN", "starting_structure": "a measured one from the Crystallography Open Database"}, "notes_on_the_results": {"notes": ["Band gap with the coupling: 0.75 eV, indirect, from the zone-boundary point k = (0.5, 0.5, −0.5) to the zone-boundary point k = (0, 1, 0), against 0.85 eV without it. Here k is in the reciprocal axes of the conventional cell.", "Without the coupling, neither edge is a threefold level that lies clear of the other bands, so no split-off energy is given."]}, "run_times": {"this_calculation": ["r²SCAN+SOC single point with band energies (10 atoms, 5×5×5 k-mesh, with a search for the band edges over many further k-points): 15 s on 16 vCPUs (AMD EPYC)."]}}